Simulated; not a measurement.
{"formula": "AgAu6", "space_group": "R-3", "property": "electric field gradients and quadrupole couplings", "method": {"name": "r²SCAN", "program": "dft", "known_error": "These runs use's own PAW data, which differ from the ground state's."}, "notes": ["The gradients are for atoms at rest. Vzz is the tensor's principal value of largest size. A coupling is the size of eQVzz/h, for the isotope's tabulated quadrupole moment Q (Stone, IAEA, INDC(NDS)-0833, 2021).", "Spin–orbit coupling is left out, which can move the gradients at and beside Au. In our tests it moved some heavy elements' by next to nothing, and Bi's in Bi₂Se₃ by over half."], "caution": "Some of these results are doubtful; see the notes after them.", "values": {"sites": {"Ag": {"Vzz_1e21_V_per_m2": 2.43, "asymmetry": 0.0}, "Au": {"Vzz_1e21_V_per_m2": 3.24, "asymmetry": 0.26, "Vzz_axis": "along its bonds to Ag and Au", "isotope": "197Au", "quadrupole_coupling_size_MHz": 42.9, "highest_NQR_line_MHz": 21.7}}}, "structure": {"cell": {"a": 12.29, "c": 2.825}, "sites": [["Ag", "3a", 0, 0, 0], ["Au", "18f", 0.0501, 0.8112, 0.6466]], "relaxed_in": "r²SCAN", "starting_structure": "a calculated one from the Alexandria database"}, "ground_state": {"method": "r²SCAN", "program": "dft", "energy_above_hull_meV_per_atom": 30, "magnetic_order": "none"}, "notes_on_the_results": {"notes": ["At Au, a coarser mesh of k-points changes the gradient by 5%.", "By Löwdin's projections in the DFT code, Au's d orbitals hold 9.78 electrons, and dxy + dx²−y² − (dxz + dyz)/2 − dz² is −0.01, with z along the axis of Vzz. These counts move charge from anions to cations, so they compare only between sites with like neighbours, and to about 0.03 electron. A positive imbalance makes Vzz more positive, but uneven p orbitals, which aren't counted, often outweigh it.", "The gradient at Au is less sure than the known error says. Those of linear gold(I) were 11 to 38% too small, and those of square-planar gold(III) up to 1.9 mm/s off, most of all where the measured one is near zero.", "At Ag, a coarser mesh of k-points may change the gradient by up to a quarter, or by 0.04 × 10²¹ V/m² where it is small."]}, "run_times": {"this_property": ["r²SCAN single point with electric field gradients (7 atoms, 3,430 k-points): 18 s on 16 vCPUs (Intel Xeon).", "r²SCAN single point with electric field gradients on a coarser k-mesh as a check (7 atoms, 1,728 k-points): 68 s on 4 vCPUs (Intel Xeon).", "r²SCAN single point (7 atoms, 864 k-points): 18 s on 4 vCPUs (AMD EPYC).", "Together these used 11 vCPU-minutes."]}}